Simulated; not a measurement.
{"formula": "Pt2Au", "space_group": "P-3m1", "property": "orbital make-up of the electronic states", "method": {"name": "r²SCAN, with Löwdin's projections of the states", "program": "our DFT code", "known_error": "In our tests on 61 crystals, our DFT code and VASP agreed within 0.05 eV on a centre and 1 point on a share nine times in ten, but another choice of orbitals often changes a share by 10 to 60% of itself, and typically moves a centre by 0.1 eV, or by 0.3 for an early metal's d and 0.7 for a metal's p."}, "notes": ["Our DFT code projects the states on free atoms' orbitals, made orthogonal by Löwdin's method, and our own script averages over energy, so counts and shares are approximate.", "A shell's centre is the mean energy of the middle 80% of its filled states, over all its element's atoms, and its marks are the means around their 10% and 90% points. Its count includes its share of the bonds, so a formally empty shell has one too.", "Energies are from the Fermi level, and states are counted down to −12 eV. A shell may have gaps between its marks, so its centre is a mean and needn't be a level. Weight in a distant band can pull a mark far out, and the centre too.", "Densities of states are of both spins, and are converged to about 5%, except beside narrow peaks and in dips. Those at the Fermi level are averaged over about 0.1 eV, so beside a steep edge they take in its tail.", "The rest of the states lies in shells that aren't named, such as most elements' outer s, or in no orbital, as between the atoms. Most metals' empty p shells aren't projected on, so their neighbours' counts and shares take in part of that weight.", "These states are calculated without spin–orbit coupling, which would split Au 5d and Pt 5d."], "values": {"filled_shells": {"Pt 5d": {"electrons_per_atom": 9.0, "centre_eV": -3.02, "lower_mark_eV": -5.8, "upper_mark_eV": -0.5}, "Au 5d": {"electrons_per_atom": 9.7, "centre_eV": -4.29, "lower_mark_eV": -6.5, "upper_mark_eV": -1.6}}, "states_at_the_fermi_level_per_eV_per_atom": 1.17, "mean_states_per_eV_per_atom_in_ranges_from_the_fermi_level": {"−1.5 to 0 eV": 1.31, "−0.3 to 0 eV": 1.3, "0 to 0.3 eV": 0.84, "0 to 1.5 eV": 0.42}, "shares_at_the_fermi_level_percent": {"Pt 5d": 85, "Au 5d": 8, "the rest": 7}, "states_at_the_fermi_level_per_eV_per_atom_of_its_element": {"Pt 5d": 1.51, "Au 5d": 0.28}}, "structure": {"cell": {"a": 2.806, "c": 7.02}, "sites": [["Pt", "2d", "1/3", "2/3", 0.337], ["Au", "1a", 0, 0, 0]], "relaxed_in": "r²SCAN", "starting_structure": "a calculated one from the Alexandria database"}, "ground_state": {"method": "r²SCAN", "program": "our DFT code", "energy_above_hull_meV_per_atom": 38, "magnetic_order": "none"}, "notes_on_the_results": {"notes": ["Within 1.5 eV of the Fermi level the density of states, per eV and atom and averaged over about 0.1 eV, is highest (1.45) at −0.35 eV. Within 1.5 eV of the Fermi level it is lowest (0.29) at +1.45 eV."]}, "run_times": {"this_property": ["Our DFT code, r²SCAN single point with density of states (3 atoms, 980 k-points, 7,290-point k-mesh for the density of states): 21 s on 4 vCPUs (AMD EPYC)."]}}